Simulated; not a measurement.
{"formula": "La2CoInGa", "space_group": "P4/mmm", "property": "Bader charges", "method": {"name": "r²SCAN, with Bader's analysis of the density", "program": "our DFT code", "known_error": "In our tests on over 100 crystals, our DFT code's and VASP's mean charges of an element differed by 0.01 e in the median, and by about 0.3 e at most, in perchlorates, where our DFT code's match a calculation with all the electrons."}, "notes": ["A Bader charge is not an oxidation state: in a salt it's usually smaller, and in an alloy it also counts how the atoms share the space.", "Our own script averages the atoms' charges, and gives any maximum of the density on a bond between two like atoms of a non-metal or metalloid to those atoms.", "Electrons between the atoms, as in an electride, count as an atom's unless the density has a maximum there.", "The remaining notes are on the crystal's structure and ground state.", "r²SCAN puts the magnetic metals Cr, Fe and Co too low in energy beside many of their compounds, so one that has been made can seem unstable, most of all where that element is among its competing phases."], "structure": {"cell": {"a": 5.246, "c": 4.67}, "sites": [["La", "2e", 0, 0.5, 0.5], ["Co", "1b", 0, 0, 0.5], ["In", "1c", 0.5, 0.5, 0], ["Ga", "1a", 0, 0, 0]], "relaxed_in": "r²SCAN", "starting_structure": "a calculated one from the Alexandria database"}, "values": {"mean_charges_e": {"La": 1.2, "Co": -0.92, "In": -1.11, "Ga": -0.37}, "mean_basin_volumes_Å3": {"La": 24.5, "Co": 16.9, "In": 38.2, "Ga": 24.4}}, "ground_state": {"method": "r²SCAN", "program": "our DFT code", "energy_above_hull_meV_per_atom": 134, "magnetic_order": "none"}, "run_times": {"this_property": ["Our DFT code, r²SCAN single point with Bader charges (5 atoms, 686 k-points): 46 s on 4 vCPUs (Intel Xeon)."]}}